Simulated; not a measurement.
{"material": "In₀.₀₆₂₅Al₀.₈₇₅Ga₀.₀₆₂₅N/AlN on AlN(0001)", "family": "junctions of wurtzite nitrides and oxides", "design": {"substrate": "AlN", "face": "0001", "first": "In0.0625Al0.875Ga0.0625N", "second": "AlN"}, "junction": "In₀.₀₆₂₅Al₀.₈₇₅Ga₀.₀₆₂₅N/AlN on AlN(0001)", "substrate": "AlN", "face": "0001", "method": "VASP. Each layer is strained to the substrate's lattice and relaxed in r²SCAN+rVV10. Its band edges are HSE06's, plus the shift that spin–orbit coupling gives the valence edge in r²SCAN. A superlattice of the two, relaxed in r²SCAN, lines them up. An alloy's conduction edge is the centre of its lowest unfolded valley.", "check_against_measurements": {"summary": "Against ten measured wurtzite junctions, all with GaN or ZnO as one side, changes in the barrier for holes were worse than predicting none. That comes from ScAlN on GaN, which missed a second-hand value (Jin et al., 2020, as quoted by Lonergan et al., 2026) by 0.79 eV. Our DFT code gives the same barrier within 0.01, and the cause is unchecked. Scandium was left out of these rules after that was seen. The other nine missed by 0.07 on average, where their measured barriers average only 0.11 and none is over 0.25, so they miss the bar too. Of four barriers for electrons, two came out at about half the measured value, and one at over twice it. Larger barriers are unchecked, and the gaps weren't scored.", "properties": {"barrier for electrons": {"bar": "missed, with only four measured junctions against the six needed, which were 0.18 eV off on barriers that average 0.33", "least_change_taken_as_resolved": "0.35 eV"}, "barrier for holes": {"bar": "missed, with an error in a change of 0.25 eV, or 0.09 without one junction with scandium, where predicting no change has 0.17 and the bar is half of that", "least_change_taken_as_resolved": "0.35 eV"}}, "failed": {"barrier for holes, counting one junction with scandium, which was then left out of the family": "an error in a change of 0.25 eV, against a bar of 0.09 and 0.17 for predicting no change"}}, "limits": "The atoms are at rest and the interfaces abrupt. Each layer is taken as coherent and uniform, whether or not it could be grown so. This method's gaps are mostly too small, by up to about 0.3 eV in cubic III–V compounds, 0.5 in cubic II–VI ones and 0.9 in ZnO, so it can close a narrow gap that is really open. On this polar face the layers' polarisation gives them fields. The barriers are the steps at the interfaces, without those. An alloy's small cell can split its top valence bands without any strain, which lifts its valence edge. The small cell also mixes the valleys, so the conduction edge can lie 0.3 eV above the cell's lowest level, and is then uncertain by about 0.1. The line-up is the mean over two cuts of the alloy's cell, of which the first is shown.", "definition": "A barrier is the step in energy that a carrier meets in passing from the first layer into the second, as the mean of the superlattice's two interfaces. For electrons it is the second layer's conduction edge less the first's, and for holes the first layer's valence edge less the second's.", "barriers_eV": {"HSE06": {"electrons": 0.56, "holes": 0.234}, "HSE06 with spin–orbit coupling": {"electrons": 0.56, "holes": 0.236}}, "alignment_as_calculated": "of type I, with both carriers in the first layer, though its smaller barrier is near enough to zero for the method's error to change the type", "fields_along_0001_in_the_superlattices_layers_MV_per_cm": [-1.4, 2.5], "first_layer": {"material": "In0.0625Al0.875Ga0.0625N", "cell": "one special quasirandom structure of 32 atoms", "unstrained_a_by_Vegards_law_A": 3.134, "mean_strain_in_plane_percent": -1.02, "strain_along_growth_axis_percent": 0.7, "mean_tensile_stress_in_plane_GPa": -4.9, "mean_bond_lengths_A": {"Al–N": 1.886, "Ga–N": 1.936, "In–N": 2.074}, "band_gap_eV": {"HSE06": 4.842, "HSE06 with spin–orbit coupling": 4.84}, "HSE06_valleys_above_conduction_edge_eV": {"Γ": [0.0], "U": [1.03, 1.05, 1.03], "K": [1.21], "M": [1.89, 1.93, 1.89]}, "r2SCAN_splitting_of_top_two_valence_bands_by_strain_and_the_cells_low_symmetry_eV": 0.061, "structure_before_relaxing": {"cell_A": [[6.204, 0.0, 0.0], [-3.102, 5.373, 0.0], [0.0, 0.0, 10.122]], "symbols": ["Al", "N", "In", "N", "Al", "N", "Al", "N", "Ga", "N", "Al", "N", "Al", "N", "Al", "N", "Al", "N", "Al", "N", "Al", "N", "Al", "N", "Al", "N", "Al", "N", "Al", "N", "Al", "N"], "positions_A": [[-0.0, 1.791, 1.265], [-0.0, 1.791, 3.163], [1.551, 0.895, 3.796], [1.551, 0.895, 0.633], [-0.0, 1.791, 6.326], [-0.0, 1.791, 8.224], [1.551, 0.895, 8.857], [1.551, 0.895, 5.694], [-1.551, 4.477, 1.265], [-1.551, 4.477, 3.163], [-0.0, 3.582, 3.796], [-0.0, 3.582, 0.633], [-1.551, 4.477, 6.326], [-1.551, 4.477, 8.224], [-0.0, 3.582, 8.857], [-0.0, 3.582, 5.694], [3.102, 1.791, 1.265], [3.102, 1.791, 3.163], [4.653, 0.895, 3.796], [4.653, 0.895, 0.633], [3.102, 1.791, 6.326], [3.102, 1.791, 8.224], [4.653, 0.895, 8.857], [4.653, 0.895, 5.694], [1.551, 4.477, 1.265], [1.551, 4.477, 3.163], [3.102, 3.582, 3.796], [3.102, 3.582, 0.633], [1.551, 4.477, 6.326], [1.551, 4.477, 8.224], [3.102, 3.582, 8.857], [3.102, 3.582, 5.694]]}, "structure_after_relaxing": {"cell_A": [[6.204, 0.0, 0.0], [-3.102, 5.373, 0.0], [0.0, 0.0, 10.131]], "symbols": ["Al", "N", "In", "N", "Al", "N", "Al", "N", "Ga", "N", "Al", "N", "Al", "N", "Al", "N", "Al", "N", "Al", "N", "Al", "N", "Al", "N", "Al", "N", "Al", "N", "Al", "N", "Al", "N"], "positions_A": [[-0.016, 1.8, 1.212], [-0.12, 1.863, 3.089], [1.551, 0.908, 3.838], [1.551, 0.935, 0.619], [-0.022, 1.8, 6.38], [-0.016, 1.796, 8.266], [1.551, 0.898, 8.837], [1.551, 0.895, 5.946], [-1.551, 4.462, 1.223], [-1.551, 4.34, 3.155], [-0.003, 3.572, 3.788], [0.047, 3.571, 0.6], [-1.551, 4.451, 6.377], [-1.551, 4.462, 8.27], [0.01, 3.585, 8.851], [-0.003, 3.575, 5.709], [3.118, 1.8, 1.212], [3.222, 1.863, 3.089], [4.653, 0.909, 3.773], [4.653, 0.881, 0.619], [3.124, 1.8, 6.38], [3.118, 1.796, 8.266], [4.653, 0.885, 8.86], [4.653, 0.902, 5.698], [1.551, 4.479, 1.256], [1.551, 4.478, 3.181], [3.105, 3.572, 3.788], [3.055, 3.571, 0.6], [1.551, 4.478, 6.311], [1.551, 4.48, 8.212], [3.092, 3.585, 8.851], [3.105, 3.575, 5.709]]}}, "second_layer": {"material": "AlN", "cell": "four atoms", "unstrained_a_by_Vegards_law_A": 3.102, "mean_strain_in_plane_percent": 0.0, "strain_along_growth_axis_percent": 0.0, "mean_tensile_stress_in_plane_GPa": 0.0, "mean_bond_lengths_A": {"Al–N": 1.888}, "band_gap_eV": {"HSE06": 5.637, "HSE06 with spin–orbit coupling": 5.636}, "HSE06_valleys_above_conduction_edge_eV": {"Γ": [-0.0], "U": [0.67, 0.67, 0.67], "K": [0.71], "M": [1.55, 1.55, 1.55]}, "r2SCAN_splitting_of_top_two_valence_bands_eV": 0.223, "structure_before_relaxing": {"cell_A": [[3.102, 0.0, 0.0], [-1.551, 2.686, 0.0], [0.0, 0.0, 4.97]], "symbols": ["Al", "N", "Al", "N"], "positions_A": [[-0.0, 1.791, 1.242], [-0.0, 1.791, 3.106], [1.551, 0.895, 3.728], [1.551, 0.895, 0.621]]}, "structure_after_relaxing": {"cell_A": [[3.102, 0.0, 0.0], [-1.551, 2.686, 0.0], [0.0, 0.0, 4.97]], "symbols": ["Al", "N", "Al", "N"], "positions_A": [[0.0, 1.791, 1.226], [-0.0, 1.791, 3.123], [1.551, 0.895, 3.711], [1.551, 0.895, 0.638]]}}, "superlattice_before_relaxing": {"cell_A": [[6.204, 0.0, 0.0], [-3.102, 5.373, 0.0], [0.0, 0.0, 30.107]], "symbols": ["Al", "N", "In", "N", "Al", "N", "Al", "N", "Ga", "N", "Al", "N", "Al", "N", "Al", "N", "Al", "N", "Al", "N", "Al", "N", "Al", "N", "Al", "N", "Al", "N", "Al", "N", "Al", "N", "Al", "N", "In", "N", "Ga", "N", "Al", "N", "Al", "N", "Al", "N", "Al", "N", "Al", "N", "Al", "N", "Al", "N", "Al", "N", "Al", "N", "Al", "N", "Al", "N", "Al", "N", "Al", "N", "Al", "N", "Al", "N", "Al", "N", "Al", "N", "Al", "N", "Al", "N", "Al", "N", "Al", "N", "Al", "N", "Al", "N", "Al", "N", "Al", "N", "Al", "N", "Al", "N", "Al", "N", "Al", "N"], "positions_A": [[-0.016, 1.8, 1.212], [-0.12, 1.863, 3.089], [1.551, 0.908, 3.838], [1.551, 0.935, 0.619], [-0.022, 1.8, 6.38], [-0.016, 1.796, 8.266], [1.551, 0.898, 8.837], [1.551, 0.895, 5.946], [-1.551, 4.462, 1.223], [-1.551, 4.34, 3.155], [-0.003, 3.572, 3.788], [0.047, 3.571, 0.6], [-1.551, 4.451, 6.377], [-1.551, 4.462, 8.27], [0.01, 3.585, 8.851], [-0.003, 3.575, 5.709], [3.118, 1.8, 1.212], [3.222, 1.863, 3.089], [4.653, 0.909, 3.773], [4.653, 0.881, 0.619], [3.124, 1.8, 6.38], [3.118, 1.796, 8.266], [4.653, 0.885, 8.86], [4.653, 0.902, 5.698], [1.551, 4.479, 1.256], [1.551, 4.478, 3.181], [3.105, 3.572, 3.788], [3.055, 3.571, 0.6], [1.551, 4.478, 6.311], [1.551, 4.48, 8.212], [3.092, 3.585, 8.851], [3.105, 3.575, 5.709], [-0.016, 1.8, 11.343], [-0.12, 1.863, 13.219], [1.551, 0.908, 13.969], [1.551, 0.935, 10.75], [-1.551, 4.462, 11.354], [-1.551, 4.34, 13.285], [-0.003, 3.572, 13.919], [0.047, 3.571, 10.731], [3.118, 1.8, 11.343], [3.222, 1.863, 13.219], [4.653, 0.909, 13.904], [4.653, 0.881, 10.75], [1.551, 4.479, 11.387], [1.551, 4.478, 13.312], [3.105, 3.572, 13.919], [3.055, 3.571, 10.731], [-0.0, 1.791, 16.422], [-0.0, 1.791, 18.319], [1.551, 0.895, 18.907], [1.551, 0.895, 15.834], [-0.0, 1.791, 21.392], [-0.0, 1.791, 23.289], [1.551, 0.895, 23.877], [1.551, 0.895, 20.804], [-0.0, 1.791, 26.363], [-0.0, 1.791, 28.26], [1.551, 0.895, 28.848], [1.551, 0.895, 25.775], [-1.551, 4.477, 16.422], [-1.551, 4.477, 18.319], [-0.0, 3.582, 18.907], [-0.0, 3.582, 15.834], [-1.551, 4.477, 21.392], [-1.551, 4.477, 23.289], [-0.0, 3.582, 23.877], [-0.0, 3.582, 20.804], [-1.551, 4.477, 26.363], [-1.551, 4.477, 28.26], [-0.0, 3.582, 28.848], [-0.0, 3.582, 25.775], [3.102, 1.791, 16.422], [3.102, 1.791, 18.319], [4.653, 0.895, 18.907], [4.653, 0.895, 15.834], [3.102, 1.791, 21.392], [3.102, 1.791, 23.289], [4.653, 0.895, 23.877], [4.653, 0.895, 20.804], [3.102, 1.791, 26.363], [3.102, 1.791, 28.26], [4.653, 0.895, 28.848], [4.653, 0.895, 25.775], [1.551, 4.477, 16.422], [1.551, 4.477, 18.319], [3.102, 3.582, 18.907], [3.102, 3.582, 15.834], [1.551, 4.477, 21.392], [1.551, 4.477, 23.289], [3.102, 3.582, 23.877], [3.102, 3.582, 20.804], [1.551, 4.477, 26.363], [1.551, 4.477, 28.26], [3.102, 3.582, 28.848], [3.102, 3.582, 25.775]]}, "superlattice_after_relaxing": {"cell_A": [[6.204, 0.0, 0.0], [-3.102, 5.373, 0.0], [0.0, 0.0, 30.107]], "symbols": ["Al", "N", "In", "N", "Al", "N", "Al", "N", "Ga", "N", "Al", "N", "Al", "N", "Al", "N", "Al", "N", "Al", "N", "Al", "N", "Al", "N", "Al", "N", "Al", "N", "Al", "N", "Al", "N", "Al", "N", "In", "N", "Ga", "N", "Al", "N", "Al", "N", "Al", "N", "Al", "N", "Al", "N", "Al", "N", "Al", "N", "Al", "N", "Al", "N", "Al", "N", "Al", "N", "Al", "N", "Al", "N", "Al", "N", "Al", "N", "Al", "N", "Al", "N", "Al", "N", "Al", "N", "Al", "N", "Al", "N", "Al", "N", "Al", "N", "Al", "N", "Al", "N", "Al", "N", "Al", "N", "Al", "N", "Al", "N"], "positions_A": [[-0.019, 1.803, 1.223], [-0.122, 1.865, 3.098], [1.551, 0.911, 3.833], [1.551, 0.937, 0.648], [-0.022, 1.8, 6.37], [-0.016, 1.797, 8.255], [1.551, 0.898, 8.817], [1.551, 0.896, 5.943], [-1.551, 4.46, 1.231], [-1.551, 4.34, 3.163], [-0.003, 3.575, 3.789], [0.044, 3.57, 0.611], [-1.551, 4.452, 6.367], [-1.551, 4.463, 8.259], [0.01, 3.585, 8.832], [-0.002, 3.576, 5.708], [3.121, 1.803, 1.223], [3.224, 1.865, 3.098], [4.653, 0.909, 3.773], [4.653, 0.886, 0.629], [3.124, 1.8, 6.37], [3.118, 1.797, 8.255], [4.653, 0.886, 8.842], [4.653, 0.902, 5.697], [1.551, 4.48, 1.254], [1.551, 4.479, 3.183], [3.105, 3.575, 3.789], [3.058, 3.57, 0.611], [1.551, 4.479, 6.303], [1.551, 4.481, 8.203], [3.092, 3.585, 8.832], [3.104, 3.576, 5.709], [-0.016, 1.801, 11.316], [-0.122, 1.864, 13.193], [1.551, 0.909, 13.931], [1.551, 0.936, 10.731], [-1.551, 4.462, 11.325], [-1.551, 4.34, 13.259], [-0.003, 3.574, 13.885], [0.047, 3.571, 10.712], [3.118, 1.801, 11.316], [3.224, 1.864, 13.193], [4.653, 0.909, 13.871], [4.653, 0.882, 10.731], [1.551, 4.48, 11.361], [1.551, 4.478, 13.285], [3.105, 3.574, 13.885], [3.055, 3.571, 10.712], [-0.022, 1.8, 16.466], [-0.016, 1.797, 18.349], [1.551, 0.893, 18.901], [1.551, 0.895, 16.04], [0.003, 1.788, 21.402], [0.001, 1.79, 23.293], [1.551, 0.895, 23.884], [1.551, 0.894, 20.802], [-0.0, 1.79, 26.364], [-0.0, 1.79, 28.255], [1.551, 0.9, 28.854], [1.551, 0.895, 25.774], [-1.551, 4.449, 16.459], [-1.551, 4.458, 18.346], [0.003, 3.582, 18.935], [-0.001, 3.575, 15.803], [-1.551, 4.479, 21.402], [-1.551, 4.478, 23.293], [-0.002, 3.58, 23.885], [0.004, 3.583, 20.821], [-1.551, 4.479, 26.369], [-1.551, 4.48, 28.263], [0.008, 3.584, 28.835], [-0.002, 3.581, 25.775], [3.124, 1.8, 16.466], [3.118, 1.797, 18.349], [4.653, 0.89, 18.938], [4.653, 0.9, 15.795], [3.099, 1.788, 21.402], [3.101, 1.79, 23.293], [4.653, 0.897, 23.883], [4.653, 0.89, 20.823], [3.102, 1.79, 26.364], [3.102, 1.79, 28.255], [4.653, 0.89, 28.842], [4.653, 0.897, 25.771], [1.551, 4.477, 16.405], [1.551, 4.477, 18.311], [3.099, 3.582, 18.935], [3.103, 3.575, 15.803], [1.551, 4.476, 21.418], [1.551, 4.476, 23.304], [3.104, 3.58, 23.885], [3.098, 3.583, 20.821], [1.551, 4.479, 26.354], [1.551, 4.48, 28.238], [3.094, 3.584, 28.835], [3.104, 3.581, 25.775]]}, "run_times": ["r²SCAN+rVV10 relaxation of a strained layer in VASP, 2 runs (4 to 32 atoms): 98 to 965 s each on 16 vCPUs (Intel Xeon).", "r²SCAN and HSE06 levels of a strained layer in VASP, 2 runs (4 to 32 atoms): 66 to 768 s each on 16 vCPUs (AMD EPYC).", "r²SCAN levels of a strained layer, without and with spin–orbit coupling, in VASP, 2 runs (4 to 32 atoms): 37 to 582 s each on 16 vCPUs (AMD EPYC, Intel Xeon).", "r²SCAN relaxation of the superlattice in VASP, 2 runs (96 atoms): 1,246 to 1,390 s each on 60 vCPUs (AMD EPYC, Intel Xeon)."]}